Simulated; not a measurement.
{"formula": "BaVO2(PO4)", "space_group": "P2_1/c", "property": "band gap", "method": {"name": "HSE06, without phonons or spin–orbit coupling, but for the values that name the coupling", "program": "dft"}, "notes": ["Coordinates of k are in the reciprocal axes of the conventional cell."], "values": {"band_gap_eV": 4.1, "gap_type": "indirect", "valence_top_at": "Γ", "conduction_bottom_at": "zone-boundary point k = (0.5, 0, 0)", "least_direct_gap_eV": 4.19, "least_direct_gap_at": "Γ", "band_gap_with_spin_orbit_eV": 4.1}, "structure": {"cell": {"a": 5.704, "b": 10.027, "c": 8.69, "beta": 91.11}, "sites": [["Ba", "4e", 0.1497, 0.1903, 0.0865], ["V", "4e", 0.3442, 0.5875, 0.0849], ["P", "4e", 0.3474, 0.6163, 0.7201], ["O", "4e", 0.0975, 0.6296, 0.1601], ["O", "4e", 0.1289, 0.5859, 0.6255], ["O", "4e", 0.2845, 0.6689, 0.884], ["O", "4e", 0.311, 0.0675, 0.516], ["O", "4e", 0.4862, 0.0181, 0.2339], ["O", "4e", 0.4936, 0.2238, 0.8515]], "relaxed_in": "r²SCAN", "starting_structure": "a measured one from the Crystallography Open Database"}, "ground_state": {"method": "r²SCAN", "program": "dft", "energy_above_hull_meV_per_atom": 0, "band_gap_eV": 2.8, "magnetic_order": "none"}, "notes_on_the_results": {"notes": ["Spin–orbit coupling doesn't change the gap in r²SCAN on this structure, and so is taken not to change HSE06's."], "on_the_method": {"known_error": "In our tests on 35 oxides of early transition metals to which it gave over 4 eV, HSE06's gap was always wider than the measured one, mostly an edge of absorption, by 1.0 eV on average."}}, "run_times": {"this_property": ["HSE06 single point with band energies (36 atoms, 24 k-points, bands at 1 k-point): 37 s on 32 vCPUs (AMD EPYC).", "r²SCAN+SOC single point with band energies (36 atoms, 24 k-points, with a search for the band edges over many further k-points): 40 s on 16 vCPUs (AMD EPYC).", "Together these used 30 vCPU-minutes.", "Of these, the runs added for a study of the band edges with spin–orbit coupling (methods run: r²SCAN+SOC) used 11 vCPU-minutes.", "A calculation may also rest on runs that weren't added for it."]}}